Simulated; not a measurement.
{"formula": "PtZn", "space_group": "P4/mmm", "property": "Seebeck coefficient against doping and temperature", "of": {"carriers": "electrons"}, "method": {"name": "Boltzmann equation at a constant relaxation time, on r²SCAN's bands with spin–orbit coupling", "program": "The DFT code and BoltzTraP2 26.3.1", "known_error": "In our tests on six undoped semimetals at 300 K, it had the wrong sign in four, and missed the measured coefficients by 9 to 177 μV/K. In later tests with the DFT code on ScAs and WSi₂, whose bands overlap by over 1 eV, it had the right signs, and missed their small coefficients by up to 7 μV/K. Our only test on a doped crystal whose bands overlap by over 0.1 eV in r²SCAN was Cu₃SbSe₄, which is really a semiconductor, and there it missed measured coefficients by up to 340 μV/K."}, "notes": ["Each mass is that of one parabolic band with as many electrons and the same conductivity or Seebeck coefficient. Those are of the electrons alone, and count the undoped crystal's own among them. The Seebeck mass is null where no such band was found.", "The values without an axis are for grains of all orientations side by side.", "While one sign of carrier conducts, the coefficient depends on how the relaxation time changes with energy, and not on its length. The second set of values has scattering in proportion to the density of states, which in doped crystals missed measurements by more, nearly always falling short, and sometimes had the wrong sign. Among undoped semimetals it had the measured sign in CoSi, NbP, NbAs, TaAs and ScAs, but on r²SCAN's bands not in Fe₂VAl.", "Doping only moves the Fermi level in the static crystal's bands, which is crude at 10²¹ per cm³. Phonon drag and polarons are left out, and whether the crystal can be so doped or so heated isn't calculated."], "caution": "Some of these results are doubtful; see the notes after them.", "structure": {"cell": {"a": 2.855, "c": 3.471}, "sites": [["Pt", "1a", 0, 0, 0], ["Zn", "1d", 0.5, 0.5, 0.5]], "relaxed_in": "r²SCAN", "starting_structure": "a measured one from the Crystallography Open Database"}, "values": {"seebeck_coefficient_microvolt_per_K": null}, "ground_state": {"method": "r²SCAN", "program": "dft", "energy_above_hull_meV_per_atom": 0, "magnetic_order": "none"}, "notes_on_the_results": {"notes": ["The interpolation misses further points by about 22 meV, which is more than our check allows. So the figures are only a guide, and aren't counted as this crystal's values.", "The undoped crystal's own electrons and holes change the coefficient by 10 μV/K or more up to 10²¹ per cm³ at 300 K, up to 10²¹ at 600 K and up to 10²¹ at 900 K, and the second set's often at heavier doping and lower temperature too. Those values hang on the overlap, and on giving electrons and holes the same relaxation time.", "The bands have an overlap of 4.88 eV, against an overlap of 5.15 eV without spin–orbit coupling. A narrow gap or an overlap can change much with the method, and these results with it.", "Within 0.3 eV of their bottom, the conduction bands have minima at a point near k = (0.2, 0.02, 0.5) (4 valleys). Here k is in the reciprocal axes of the conventional cell. Valleys with a barrier of under 15 meV between them count as one.", "BoltzTraP2 interpolated the bands from 662 k-points that symmetry leaves distinct, and misses further points in and around the overlap by about 22 meV.", "If the real crystal has a gap, even HSE06 may leave it too narrow or closed, since the structure was relaxed without one, which can move the bonds that set it.", "The undoped values hang on the overlap, and the coefficient above all on the assumption that electrons and holes have the same relaxation time.", "The highest power factor is sought among the dopings of 10¹⁷ to 10²¹ per cm³ that give the coefficient the carriers' own sign, and leave the Fermi level within 0.5 eV of the overlap. At 600 and 900 K it is still rising at one of those limits. At 300, 600 and 900 K its coefficient is under 100 μV/K in size, so the carriers' own conduction of heat would leave a poor thermoelectric.", "The remaining notes are on the crystal's structure and ground state.", "Learned potentials relaxed some other structures of this formula and put them higher, and DFT didn't calculate them, so one may still be lower."]}, "run_times": {"this_property": ["r²SCAN+SOC single point with band energies, 3 runs (2 atoms, 1,728 k-points): from 13 s (bands at 135 k-points) to 22 s (bands at 269 k-points) on 4 vCPUs (AMD EPYC), summing to 49 s.", "BoltzTraP2, band interpolation and Boltzmann transport (2 atoms, 7 bands, 662 irreducible k-points): 24 s on 4 vCPUs (AMD EPYC).", "BoltzTraP2, band interpolation and search for valleys (2 atoms, 7 bands, 662 irreducible k-points): 11 s on 4 vCPUs (AMD EPYC).", "Together these used 5.6 vCPU-minutes."]}}